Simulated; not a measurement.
{"formula": "Rb2Nb6VCl18", "space_group": "R-3", "property": "electronic permittivity and Born charges", "method": {"name": "HSE06 perturbation theory, with the ions held, on the structure from r²SCAN+U (U = 1 eV on V), in its magnetic order", "program": "dft", "known_error": "In our tests of HSE06 on 15 magnetic insulators, beside four in which it gave no value or didn't finish, the electronic permittivity was typically 6% from the measured one, and no crystal's mean error was much over 10%, except in two compounds of Eu, whose values were 20 and 51% too high."}, "notes": ["The indices and the reflectance, at normal incidence, hold well below the gap and above the vibrations, and the polarisability is by Clausius and Mossotti's relation. A single permittivity is a mean over directions, and the single index and the reflectance follow from the mean electronic permittivity. The principal indices are listed lowest first, and the birefringence is their spread.", "Tensors have x along a and y in the plane of a and b, and a Born tensor is that of the atom at its site's listed position, with a row for each direction of the field. An element's sites are numbered in the structure's order.", "The structure's stability wasn't tested in HSE06.", "The remaining notes are on the crystal's structure and ground state.", "In our tests on five chlorides and bromides, the gap in r²SCAN with a U was up to 1.5 eV too narrow.", "r²SCAN+U can choose the wrong magnetic order, or give one to a crystal that really has none."], "caution": "Some of these results are doubtful; see the notes after them.", "values": {"electronic_permittivity": 4.44, "refractive_index": 2.11, "principal_refractive_indices": [2.104, 2.109, 2.109], "birefringence": 0.004, "reflectance_below_the_gap": 0.127, "electronic_polarisability_Å3_per_formula_unit": 80.1, "electronic_permittivity_tensor": [[4.45, 0, 0], [0, 4.45, 0], [0, 0, 4.43]], "born_charges_e": [{"site": "Rb", "mean": 1.48, "tensor": [[1.45, 0.06, 0], [-0.06, 1.45, 0], [0, 0, 1.55]]}, {"site": "Nb", "mean": 2.01, "tensor": [[1.47, -0.33, -0.25], [-0.4, 2.61, 0.86], [-0.27, 0.9, 1.96]]}, {"site": "V", "mean": 2.59, "tensor": [[2.41, -0.77, 0], [0.77, 2.41, 0], [0, 0, 2.95]]}, {"site": "Cl1", "mean": -1.33, "tensor": [[-1.64, 0.51, -0.96], [0.34, -0.94, 0.44], [-0.87, 0.5, -1.39]]}, {"site": "Cl2", "mean": -0.8, "tensor": [[-0.32, -0.31, 0.12], [-0.22, -1.76, 0.21], [0.08, 0.06, -0.34]]}, {"site": "Cl3", "mean": -0.81, "tensor": [[-0.37, 0.08, -0.17], [0.03, -0.81, 0.67], [-0.07, 0.65, -1.24]]}]}, "structure": {"cell": {"a": 9.256, "c": 25.409}, "sites": [["Rb", "6c", 0, 0, 0.277], ["Nb", "18f", 0.045, 0.2009, 0.5469], ["V", "3a", 0, 0, 0], ["Cl", "18f", 0.0242, 0.2374, 0.9418], ["Cl", "18f", 0.0471, 0.2469, 0.1672], ["Cl", "18f", 0.0521, 0.2364, 0.3894]], "relaxed_in": "r²SCAN+U (U = 1 eV on V)", "starting_structure": "a calculated one from the Materials Cloud three-dimensional crystals database, as copied in the data set Massive Atomic Diversity"}, "ground_state": {"method": "r²SCAN+U", "program": "dft", "energy_above_hull_meV_per_atom": 0, "magnetic_order": "ferromagnetic", "kind_of_order_is_decided_in_this_method": false}, "notes_on_the_results": {"notes": ["Where the gap without exact exchange is narrow or closed, as it is here, HSE06's electronic permittivity can be far off.", "The remaining notes are on the crystal's structure and ground state.", "The magnetic order is undecided, since the lowest states are too close to rank with confidence. The spins lie 9.3 Å or more apart and hardly couple, so they would be paramagnetic at all but the lowest temperatures."]}, "run_times": {"this_property": ["HSE06 single point (27 atoms, 16 k-points, spin-polarised): 53 s on 16 vCPUs (AMD EPYC).", "HSE06 DFPT permittivity and Born charges with their ground state (27 atoms, 16 k-points, further k-points of its own for the field's response, spin-polarised): 25 min on 32 vCPUs (Intel Xeon).", "Together these used 14 vCPU-hours."]}}